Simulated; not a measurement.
{"step": "CH3CH(CH2)NCHCNC(CH3)CH3* → CH3CH(CH)NCHCNC(CH3)CH3* + H*", "face": "CoSi₂(110)", "about": "Part of a network of reactions for the thermal atomic layer deposition of CoSi2 on itself. The slab was cut from the crystal at rev-vdW-DF2's lattice (a = 5.349 Å), and is 7.6 Å thick, with its lowest 60% of atoms held and Co and Si outermost. In rev-vdW-DF2 its surface energy is 16% above that of the lowest face that was tried, (111), at chemical potentials midway between those of the film's equilibria with its two neighbouring solids. In rev-vdW-DF2's tests of this slab with Cl, CO and an adatom, a finer k-mesh than the energies' moved an energy of adsorption by up to 0.03 eV (1.8%), a wider cell (where the site was the same) by 0.02 eV (1.3%), and more held layers by 0.03 eV (1.8%), where the percentages are of those energies' mean size.", "method": "Plane-wave PAW DFT in our DFT code. rev-vdW-DF2 made the structures and vibrations, from starts that learned potentials proposed, and r²SCAN+rVV10, optB88-vdW and RPBE are single points on those structures. optB88-vdW is close kin to rev-vdW-DF2, so their agreement shows little, and RPBE has no dispersion, so it binds large fragments too weakly. A star marks what is adsorbed. Each fragment is alone in its cell on a clean face, where a film that grows is crowded and rough. Energies are electronic, with no zero-point energy unless they say so. The slab is Co40Si80, with its lowest 72 atoms held, in a cell of 1.62 nm² by 25 Å, with a dipole correction. Its k-mesh is 2×2 shifted for structures and 2×2 shifted for energies, which are extrapolated from a Gaussian smearing of 0.2 eV. Each energy had a search for lower electronic states. rev-vdW-DF2's also tested for a magnet, and the other methods have spin only where it found one. Wavenumbers are with the slab held still, so by the reduced mass the stretch of a bond to one of its atoms is too low, by up to about half where that atom is much the lighter. Reactants and products are each at their lowest found, and apart, from runs that aren't among those timed here. Atoms count as bonded within 1.22 times the sum of their covalent radii plus 0.1 Å, and hollows of different stacking aren't told apart.", "search": "The learned potential PET-MAD began 18 scans and 40 guesses with the bonds half made, and refined the lowest, which it also tried at 24 other places. Another learned potential climbed from 32 copies of the lowest tops. DFT tried 4 of the lowest paths, and a lower one may exist. Moves between sites and conformers are taken to be faster than the step. One calculator jumped between all these structures, which is the likely cause of any warning on its trajectory's energy.", "known_errors": ["Against 15 barriers of small molecules on Ru, Rh, Ir and NiAl, derived from measurements (three are those of functionals that match molecular beams, one of them RPBE), the mean absolute error was 0.41 eV (46% of the mean size) in rev-vdW-DF2, 0.50 (55%) in r²SCAN+rVV10, 0.35 (39%) in optB88-vdW and 0.16 (18%) in RPBE. On average rev-vdW-DF2 put the 7 from the gas 0.56 eV (77%) too low, the 5 splittings on the surface 0.29 eV (31%) too low and the 3 recombinations 0.28 eV (22%) too high. In rev-vdW-DF2, 29 differences between them of over 0.2 eV (0.87 on average) were 58% off, and 86% had the right sign. So rev-vdW-DF2 missed our pass mark (0.2 eV and 25%, with differences under 50% off and 85% right in sign). RPBE met it. Trends between faces are barely tested. No measured case had a halogen, a precursor or a large ligand, or was on Mo or a silicide.", "A random 162 steps were searched again on PET-MAD alone, about three times as hard and from another seed. In rev-vdW-DF2 its top was over 0.1 eV lower (about 14% of a typical barrier) in 24, and that much higher in 11. Only 10 of the lower ones were converged saddles that lead to the products, and those were at most 0.5 eV lower.", "As a test of the program alone, VASP made r²SCAN+rVV10 single points on the same structures for 1099 steps of smaller fragments without spin. Its barriers differed from our DFT code's by a mean 0.004 eV (0.6% of their mean size), and by at most 0.03."], "outcome": "The top is a saddle that was converged on DFT's forces, with a negative curvature along its mode. DFT relaxations from its two sides gave the structures before and after it. Those could stop at 0.05 eV/Å, so either may be a shelf and no true minimum.", "top_above_the_reactants_eV": {"rev-vdW-DF2": 0.52, "r²SCAN+rVV10": 0.49, "optB88-vdW": 0.59, "RPBE": 0.52, "range": "0.10 eV, 19% of their mean size (0.10 eV without RPBE)"}, "reaction_energy_eV": {"rev-vdW-DF2": 0.11, "r²SCAN+rVV10": -0.01, "optB88-vdW": 0.17, "RPBE": 0.17, "range": "0.18 eV, 157% of their mean size (0.18 eV without RPBE)", "signs": "too near zero to tell"}, "rates": {"about": "By transition-state theory, at kT/h over the highest in free energy of the top and the two sides, with no tunnelling, diffusion or count of equivalent paths. Where two fragments meet, a constant is per site, and is to be multiplied by both coverages. The adsorbate's atoms vibrate harmonically on a rigid slab, with imaginary modes and those under 50 cm⁻¹ raised to that, which understates the entropy of what is loosely bound.", "°C": [200, 300, 400], "forward": {"rev-vdW-DF2_zero_point_change_to_the_top_eV": -0.16, "rev-vdW-DF2_prefactor_over_the_top_at_300_°C_per_s": "9.5e+12", "log10_rate_constant_per_s": {"rev-vdW-DF2": [9.0, 9.7, 10.3], "r²SCAN+rVV10": [9.4, 10.1, 10.5], "optB88-vdW": [8.3, 9.1, 9.8], "RPBE": [9.0, 9.7, 10.3], "range": [1.1, 1.0, 0.7], "range_without_RPBE": [1.1, 1.0, 0.7]}}, "backward": {"rev-vdW-DF2_zero_point_change_to_the_top_eV": -0.03, "rev-vdW-DF2_prefactor_over_the_top_at_300_°C_per_s": "1.4e+13", "log10_rate_constant_per_s": {"rev-vdW-DF2": [9.0, 9.8, 10.3], "r²SCAN+rVV10": [8.2, 9.1, 9.7], "optB88-vdW": [8.9, 9.7, 10.3], "RPBE": [9.6, 10.3, 10.7], "range": [1.4, 1.2, 1.0], "range_without_RPBE": [0.8, 0.7, 0.6]}}}, "in_rev-vdW-DF2": {"apart": {"CH3CH(CH2)NCHCNC(CH3)CH3*": "C to 1 Si (×2); N to 1 Co and 1 Si; N to 1 Co", "CH3CH(CH)NCHCNC(CH3)CH3*": "C to 1 Co and 1 Si; N to 1 Co and 1 Si; C to 1 Si; N to 1 Co", "H*": "H to 1 Co and 1 Si"}, "along_the_path": {"before": {"eV_against_the_top_on_the_structures_mesh": -0.53, "parting_C1–H3_Å": 1.1, "bonded": "C to 1 Si (×2); N to 1 Co and 1 Si; N to 1 Co"}, "top": {"eV_against_the_top_on_the_structures_mesh": 0.0, "parting_C1–H3_Å": 1.65, "bonded": "C to 1 Co and 1 Si; H to 1 Co and 1 Si; N to 1 Co and 1 Si; C to 1 Si; N to 1 Co"}, "after": {"eV_against_the_top_on_the_structures_mesh": -0.06, "parting_C1–H3_Å": 2.07, "bonded": "C to 1 Co and 1 Si; H to 1 Co and 1 Si; N to 1 Co and 1 Si; C to 1 Si; N to 1 Co"}}, "at_the_top": {"bonds_to_the_slab_Å": {"C1–Si(s)": [1.88], "C1–Co(s)": [2.08], "H3–Co(s)": [1.57], "H3–Si(s)": [1.88], "N10–Si(s)": [1.83], "N10–Co(s)": [2.29], "C13–Si(s)": [1.9], "N14–Co(s)": [1.95]}, "own_bonds_Å": {"C1–C4": 1.52, "C4–C6": 1.53, "C4–N10": 1.5, "N10–C11": 1.39, "C11–C13": 1.37, "C13–N14": 1.41, "N14–C15": 1.29, "C15–C16": 1.5, "C15–C20": 1.49}, "bader_charge_e": -2.21, "bader_charges_e": {"C1": -0.82, "C4": 0.33, "C6": 0.01, "N10": -1.37, "C11": 0.38, "C13": -0.31, "N14": -1.19, "C15": 0.63, "C16": 0.01, "C20": 0.01}, "work_function_eV": {"clean": 5.1, "with_it": 3.9}, "d_band_centre_of_the_bonded_atoms_when_clean_eV": -1.15, "largest_move_of_a_slab_atom_Å": 0.29, "wavenumbers_cm-1": "727i 36 59 95 97 109 122 143 163 203 212 220 279 333 357 394 412 428 450 486 493 534 586 618 656 751 784 814 851 906 918 928 969 983 1012 1054 1054 1096 1125 1162 1199 1244 1269 1278 1307 1345 1350 1354 1406 1411 1422 1422 1426 1431 1467 1610 1663 2889 2916 2924 2937 2983 2987 2989 3006 3006 3009 3032 3040", "structure_Å": "C1 0.00 0.00 1.51; H2 0.91 -0.30 2.05; H3 0.91 1.33 1.17; C4 -1.13 0.50 2.39; H5 -0.72 1.26 3.08; C6 -1.87 -0.56 3.21; H7 -1.16 -1.07 3.87; H8 -2.33 -1.31 2.54; H9 -2.66 -0.10 3.82; N10 -2.05 1.27 1.47; C11 -2.77 2.30 2.04; H12 -2.29 2.81 2.89; C13 -3.97 2.74 1.55; N14 -4.57 3.94 2.00; C15 -5.05 4.18 3.17; C16 -5.03 3.16 4.27; H17 -4.29 3.43 5.04; H18 -6.02 3.15 4.77; H19 -4.80 2.16 3.89; C20 -5.69 5.50 3.45; H21 -5.47 6.23 2.67; H22 -6.79 5.37 3.51; H23 -5.37 5.89 4.43; Co(s) -0.23 1.52 0.10; Si(s) -0.49 -0.98 -0.02; Si(s) 1.95 2.35 -0.02; Si(s) -2.51 0.48 -0.11; Si(s) -4.82 2.12 -0.03; Co(s) -4.64 4.61 0.16"}}, "notes": ["Whatever has over nine atoms other than H is in a wider cell than the rest. Each energy is taken against its own cell's clean slab."], "run_times": ["a search for a fragment's poses with the learned potential PET-MAD (143 atoms): 1,775 s on 16 vCPUs (AMD EPYC).", "a search for a step's saddles with the learned potential PET-MAD (143 atoms): 1,749 s on 16 vCPUs (AMD EPYC).", "rev-vdW-DF2 search for a saddle and its ends in our DFT code, with the learned potential PET-MAD choosing the steps, 2 runs (143 atoms): 1,074 to 2,330 s each on 16 vCPUs (Intel Xeon).", "rev-vdW-DF2 relaxation of a slab in our DFT code (120 atoms): 55 s on 16 vCPUs (AMD EPYC).", "rev-vdW-DF2 single point on a slab in our DFT code, with a search for lower electronic states, 3 runs (120 to 143 atoms): 35 to 497 s each on 16 vCPUs (AMD EPYC).", "r²SCAN+rVV10 single point on a slab in our DFT code, with a search for lower electronic states, 2 runs (120 to 143 atoms): 220 to 339 s each on 16 vCPUs (Intel Xeon).", "optB88-vdW single point on a slab in our DFT code, with a search for lower electronic states, 2 runs (120 to 143 atoms): 44 to 124 s each on 16 vCPUs (AMD EPYC, Intel Xeon).", "RPBE single point on a slab in our DFT code, with a search for lower electronic states, 2 runs (120 to 143 atoms): 45 to 92 s each on 16 vCPUs (AMD EPYC, Intel Xeon).", "searches for saddles and their ends with a learned potential, and not DFT (143 atoms): 22 s on one shared H100.", "rev-vdW-DF2 force constants of an adsorbate by finite differences in our DFT code, 4 runs (143 atoms): 747 to 1,696 s each on 16 vCPUs (AMD EPYC, Intel Xeon)."]}